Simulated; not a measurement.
{"formula": "CrVO5", "space_group": "Pnma", "property": "effective masses", "method": {"name": "r²SCAN+U without spin–orbit coupling or phonons, as the bare bands' conductivity masses, averaged over each edge's carriers at 300 K", "program": "The DFT code and BoltzTraP2 26.3.1"}, "notes": ["A carrier's mass is the harmonic mean over directions.", "The distance to the next band is the least at one k-point, among the states within 0.1 eV of the edge.", "The masses are averaged over magnetic domains.", "The moments are held in their order, which a real crystal may have lost at 300 K. Another order, even of nearly the same energy, can halve or double a heavy mass.", "These masses can depend strongly on the U, and with the same U two codes differed by a quarter in one of our tests. Real carriers in such a crystal may hop as small polarons, which are left out.", "The remaining notes are on the crystal's structure and ground state.", "r²SCAN+U can choose the wrong magnetic order, or give one to a crystal that really has none.", "A U can give moments to a compound with one d electron that really has none, as it does the metal SrVO₃, and VO₂, whose ions really pair."], "caution": "Some of these results are doubtful; see the notes after them.", "values": {"electron_mass_mₑ": 3.9, "electron_masses_by_direction_mₑ": {"along a": 2.1, "along b": 5.6, "along c": 9.8}, "electron_density_of_states_mass_mₑ": 3.5, "effective_density_of_conduction_states_at_300_K_per_cm3": 1.7e+20, "distance_to_the_next_conduction_band_of_its_spin_eV": 0.0, "hole_mass_mₑ": 26, "hole_masses_by_direction_mₑ": {"along b": 18, "along a": 32, "along c": 35}, "hole_density_of_states_mass_mₑ": 18, "effective_density_of_valence_states_at_300_K_per_cm3": 1.9e+21, "distance_to_the_next_valence_band_of_its_spin_eV": 0.0}, "structure": {"cell": {"a": 7.355, "b": 6.558, "c": 7.669}, "sites": [["Cr", "4c", 0.122, 0.25, 0.1246], ["V", "4c", 0.3387, 0.25, 0.737], ["O", "4c", 0.1234, 0.25, 0.6921], ["O", "4c", 0.296, 0.25, 0.9932], ["O", "4c", 0.4399, 0.25, 0.4996], ["O", "8d", 0.1244, 0.0459, 0.25]], "relaxed_in": "r²SCAN+U (U = 1 eV on Cr and 1 eV on V)", "starting_structure": "a calculated one from the Alexandria database"}, "ground_state": {"method": "r²SCAN+U", "program": "dft", "energy_above_hull_meV_per_atom": 90, "magnetic_order": "antiferromagnetic"}, "notes_on_the_results": {"notes": ["The gap of these bands, 1.05 eV, is well under HSE06's, 2.32, but HSE06 can overstate the gaps of such compounds, so either may be the nearer.", "The magnetic cell is twice as large as the crystal's primitive cell. That folds the bands, so the next band can be the same one, brought from another wavevector.", "The remaining notes are on the crystal's structure and ground state.", "Another structure of this formula, one built by analogy with a form of VMoO₅, in space group P4/n, lies 13 meV per atom below the crystal."], "on_the_method": {"known_error": "We have no test on magnets or on bands as narrow as its electrons' and holes', whose masses depend strongly on the functional and the U, and whose real carriers often hop as small polarons."}}, "run_times": {"this_property": ["r²SCAN+U single point with band energies, 8 runs (56 atoms, 54 k-points, spin-polarised): from 32 s (bands at 1 k-point) to 5.5 min (bands at 178 k-points) on 16 vCPUs (AMD EPYC), summing to 24 min.", "BoltzTraP2, band interpolation and Boltzmann transport (56 atoms, 32 bands, 199 irreducible k-points): 6 s on 4 vCPUs (AMD EPYC).", "Together these used 6.5 vCPU-hours."]}}